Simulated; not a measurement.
{"series": "added S, on bare Rh(100)", "what_changes": "the coverage", "about": "These values are gathered from the members' own records, and the series may have further members that aren't given here. A pair of members is compared in the methods that have both. The methods disagree on it if two put it in opposite orders, each by more than any stated margin, and it's otherwise too close to tell if one is within that margin. Signs are counted likewise. A percentage is null where the mean size is within the margin. Agreement between methods doesn't show that they're right.", "quantities": [{"quantity": "the mean energy of 1/2 S₂(g) → S(surface), in eV", "methods_and_checks": ["r²SCAN+rVV10, on the lowest structures that a search on learned potentials and DFT's relaxations found. A mean or a change counts from the starting surface. RPBE and rev-vdW-DF2 are single points on the r²SCAN+rVV10 structures and lattice, and of those only rev-vdW-DF2 has dispersion. The cell keeps the untreated lattice, so a modified layer can be strained. Energies have no zero-point, thermal or spin–orbit terms, and none is a barrier. Against measurements, r²SCAN+rVV10 overbound atoms on metals by a mean 12% of their bonds (28% for halogens), where RPBE erred by 5%, and its shifts of levels were off by 38%. Both missed our marks."], "members": [{"member": "0.9 per nm², or 1/16 for each (1×1) cell of the unreconstructed face", "note": "The added atoms lie on the surface, and break none of its back bonds. Its own record lists a doubt.", "r²SCAN+rVV10": -3.97, "RPBE": -3.1, "rev-vdW-DF2": -3.68}, {"member": "3.5 per nm², or 1/4 for each (1×1) cell of the unreconstructed face", "note": "The added atoms lie on the surface, and break none of its back bonds. Its own record lists a doubt.", "r²SCAN+rVV10": -3.96, "RPBE": -3.1, "rev-vdW-DF2": -3.68}, {"member": "7.0 per nm², or 1/2 for each (1×1) cell of the unreconstructed face", "note": "The added atoms lie on the surface, and break none of its back bonds. Its own record lists a doubt.", "r²SCAN+rVV10": -3.79, "RPBE": -2.91, "rev-vdW-DF2": -3.51}, {"member": "10.5 per nm², or 3/4 for each (1×1) cell of the unreconstructed face", "note": "Back bonds broken in the cell: 12. Added atoms that lie beneath a neighbour: 3. Atoms other than H, N, O, S and halogens that lie over 1.2 Å from the starting places that they best match: 3 Rh (up to 1.8 Å; 3 lifted by over 1.5 Å, and at most 1.8). Its own record lists a doubt.", "r²SCAN+rVV10": -2.86, "RPBE": -2.08, "rev-vdW-DF2": -2.64}, {"member": "13.9 per nm², or 1 for each (1×1) cell of the unreconstructed face", "note": "Back bonds broken in the cell: 64. Added atoms that lie beneath a neighbour: 8. Atoms other than H, N, O, S and halogens that lie over 1.2 Å from the starting places that they best match: 16 Rh (up to 1.9 Å; 8 lifted by over 1.5 Å, and at most 1.6). With so many moved, another matching of the atoms could give far fewer broken and new bonds. New bonds among the surface's own atoms: 16 Rh–Rh. Its own record lists a doubt.", "r²SCAN+rVV10": -2.48, "RPBE": -1.75, "rev-vdW-DF2": -2.26}], "agreement": {"margin": 0.03, "all methods": {"on_each_member's_sign": {"agree": 5, "disagree": 0}, "on_each_pair's_order": {"agree": 9, "disagree": 0, "too_close_to_tell": 1}}, "RPBE against r²SCAN+rVV10": {"on_each_member's_sign": {"agree": 5, "disagree": 0}, "on_each_pair's_order": {"agree": 9, "disagree": 0, "too_close_to_tell": 1}, "mean_difference": 0.824, "mean_absolute_difference_as_percent_of_the_mean_size": 24.2, "mean_absolute_difference_in_changes_between_members_as_percent_of_their_mean_size": 9.6}, "rev-vdW-DF2 against r²SCAN+rVV10": {"on_each_member's_sign": {"agree": 5, "disagree": 0}, "on_each_pair's_order": {"agree": 9, "disagree": 0, "too_close_to_tell": 1}, "mean_difference": 0.258, "mean_absolute_difference_as_percent_of_the_mean_size": 7.6, "mean_absolute_difference_in_changes_between_members_as_percent_of_their_mean_size": 4.9}}}, {"quantity": "the change of the work function, in eV", "methods_and_checks": [{"for": ["0.9 per nm², or 1/16 for each (1×1) cell of the unreconstructed face", "3.5 per nm², or 1/4 for each (1×1) cell of the unreconstructed face", "7.0 per nm², or 1/2 for each (1×1) cell of the unreconstructed face"], "about": "r²SCAN+rVV10, on the lowest structures that a search on learned potentials and DFT's relaxations found. A mean or a change counts from the starting surface. RPBE and rev-vdW-DF2 are single points on the r²SCAN+rVV10 structures and lattice, and of those only rev-vdW-DF2 has dispersion. The cell keeps the untreated lattice, so a modified layer can be strained. Energies have no zero-point, thermal or spin–orbit terms, and none is a barrier. Against measurements, r²SCAN+rVV10 overbound atoms on metals by a mean 12% of their bonds (28% for halogens), where RPBE erred by 5%, and its shifts of levels were off by 38%. Both missed our marks."}, {"for": ["10.5 per nm², or 3/4 for each (1×1) cell of the unreconstructed face", "13.9 per nm², or 1 for each (1×1) cell of the unreconstructed face"], "about": "r²SCAN+rVV10, on the lowest structures that a search on learned potentials and DFT's relaxations found. A mean or a change counts from the starting surface. RPBE and rev-vdW-DF2 are single points on the r²SCAN+rVV10 structures and lattice, and of those only rev-vdW-DF2 has dispersion. The cell keeps the untreated lattice, so a modified layer can be strained. Energies have no zero-point, thermal or spin–orbit terms, and none is a barrier. Against measurements, r²SCAN+rVV10 overbound atoms on metals by a mean 12% of their bonds (28% for halogens), where RPBE erred by 5%, and its shifts of levels were off by 38%. Both missed our marks. A rebuilt layer's shift of levels depends on the structure that its search ended in, which all the methods share. In 76 such layers a second search moved it by a mean 22% (0.24 eV) in r²SCAN+rVV10, and by up to 2 eV, with a change of sign. It moved 78 plain overlayers' shifts by a mean 4%, and seven of those by 0.05 to 0.5 eV."}], "members": [{"member": "0.9 per nm², or 1/16 for each (1×1) cell of the unreconstructed face", "note": "Its own record lists a doubt.", "r²SCAN+rVV10": 0.04, "RPBE": 0.04, "rev-vdW-DF2": 0.01}, {"member": "3.5 per nm², or 1/4 for each (1×1) cell of the unreconstructed face", "note": "Its own record lists a doubt.", "r²SCAN+rVV10": 0.14, "RPBE": 0.14, "rev-vdW-DF2": 0.03}, {"member": "7.0 per nm², or 1/2 for each (1×1) cell of the unreconstructed face", "note": "Its own record lists a doubt.", "r²SCAN+rVV10": 0.02, "RPBE": 0.02, "rev-vdW-DF2": -0.15}, {"member": "10.5 per nm², or 3/4 for each (1×1) cell of the unreconstructed face", "note": "Its own record lists a doubt.", "r²SCAN+rVV10": 0.22, "RPBE": 0.21, "rev-vdW-DF2": 0.05}, {"member": "13.9 per nm², or 1 for each (1×1) cell of the unreconstructed face", "note": "Its own record lists a doubt.", "r²SCAN+rVV10": -0.02, "RPBE": -0.01, "rev-vdW-DF2": -0.14}], "agreement": {"margin": 0.03, "all methods": {"on_each_member's_sign": {"agree": 1, "disagree": 0, "too_close_to_tell": 4}, "on_each_pair's_order": {"agree": 6, "disagree": 0, "too_close_to_tell": 4}}, "RPBE against r²SCAN+rVV10": {"on_each_member's_sign": {"agree": 3, "disagree": 0, "too_close_to_tell": 2}, "on_each_pair's_order": {"agree": 8, "disagree": 0, "too_close_to_tell": 2}, "mean_difference": 0.0, "mean_absolute_difference_as_percent_of_the_mean_size": 4.5, "mean_absolute_difference_in_changes_between_members_as_percent_of_their_mean_size": 6.7}, "rev-vdW-DF2 against r²SCAN+rVV10": {"on_each_member's_sign": {"agree": 1, "disagree": 0, "too_close_to_tell": 4}, "on_each_pair's_order": {"agree": 6, "disagree": 0, "too_close_to_tell": 4}, "mean_difference": -0.12, "mean_absolute_difference_as_percent_of_the_mean_size": 136.4, "mean_absolute_difference_in_changes_between_members_as_percent_of_their_mean_size": 56.7}}}, {"quantity": "the energy to take off Rh(g), in eV", "methods_and_checks": ["r²SCAN+rVV10. Each value is one local removal from the lowest structure that a search found, with ligands from within 5 Å. What stays behind was only relaxed, so a value is an upper bound, and can jump by several eV between members with the atom that was within reach and how well its hole heals. All the methods share those structures, so their agreement doesn't make such a jump a trend in etching. None has been checked against a measurement. RPBE and rev-vdW-DF2 are single points on the r²SCAN+rVV10 structures and lattice, and of those only rev-vdW-DF2 has dispersion. The cell keeps the untreated lattice, so a modified layer can be strained. Energies have no zero-point, thermal or spin–orbit terms, and none is a barrier."], "members": [{"member": "0.9 per nm², or 1/16 for each (1×1) cell of the unreconstructed face", "note": "Bonds cut: 8 Rh–Rh and 1 Rh–S. Its own record lists a doubt.", "r²SCAN+rVV10": 6.75, "RPBE": 5.7, "rev-vdW-DF2": 7.03}, {"member": "3.5 per nm², or 1/4 for each (1×1) cell of the unreconstructed face", "note": "Bonds cut: 8 Rh–Rh and 1 Rh–S. Its own record lists a doubt.", "r²SCAN+rVV10": 6.79, "RPBE": 5.73, "rev-vdW-DF2": 7.07}, {"member": "7.0 per nm², or 1/2 for each (1×1) cell of the unreconstructed face", "note": "Bonds cut: 8 Rh–Rh and 2 Rh–S. Its own record lists a doubt.", "r²SCAN+rVV10": 7.25, "RPBE": 6.11, "rev-vdW-DF2": 7.44}, {"member": "10.5 per nm², or 3/4 for each (1×1) cell of the unreconstructed face", "note": "Bonds cut: 4 Rh–Rh and 4 Rh–S. Its own record lists a doubt.", "r²SCAN+rVV10": 6.47, "RPBE": 5.47, "rev-vdW-DF2": 6.58}, {"member": "13.9 per nm², or 1 for each (1×1) cell of the unreconstructed face", "note": "Bonds cut: 6 Rh–Rh and 4 Rh–S. Its own record lists a doubt.", "r²SCAN+rVV10": 6.29, "RPBE": 5.2, "rev-vdW-DF2": 6.53}], "agreement": {"margin": 0.03, "all methods": {"on_each_member's_sign": {"agree": 5, "disagree": 0}, "on_each_pair's_order": {"agree": 9, "disagree": 0, "too_close_to_tell": 1}}, "RPBE against r²SCAN+rVV10": {"on_each_member's_sign": {"agree": 5, "disagree": 0}, "on_each_pair's_order": {"agree": 9, "disagree": 0, "too_close_to_tell": 1}, "mean_difference": -1.07, "mean_absolute_difference_as_percent_of_the_mean_size": 15.9, "mean_absolute_difference_in_changes_between_members_as_percent_of_their_mean_size": 14.3}, "rev-vdW-DF2 against r²SCAN+rVV10": {"on_each_member's_sign": {"agree": 5, "disagree": 0}, "on_each_pair's_order": {"agree": 10, "disagree": 0}, "mean_difference": 0.22, "mean_absolute_difference_as_percent_of_the_mean_size": 3.3, "mean_absolute_difference_in_changes_between_members_as_percent_of_their_mean_size": 19.2}}}]}